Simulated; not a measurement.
{"formula": "SrPt2InSi", "space_group": "P4/nmm", "property": "optical response and colour of a metal", "method": {"name": "r²SCAN", "program": "dft", "known_error": "In our tests on 21 metals, its reflectance near 633 nm missed the measured one by 4 percentage points in the median, but by 19 to 28 in copper, TiN and AuAl₂, and in an earlier test by 38 in VN."}, "notes": ["The spectrum is that of independent particles, without local fields or spin–orbit coupling. The free electrons' damping isn't calculated, but taken as 0.1 eV. The transitions between bands are smeared by 0.1 eV, and their lifetimes, which would smooth peaks and dips, are left out.", "A reflectance is a flat surface's at normal incidence, and the colour is that of its mirror reflection in daylight. They and ε are means over polarisations. The film is free-standing and has that mean ε, and the sunlight is AM1.5G. The sphere is far smaller than the wavelength, and a value for a range is a mean over photon energy. The dip is the lowest clear local minimum from 390 to 750 nm, and its place is only rough.", "The lowest plasmon is taken as the first energy at which ε₁ rises through zero with an ε₂ under 2, or under 5 if that zero is sharp. The strongest peak of energy loss can lie far higher. Over 8 eV ε₁ often grazes zero, so the plasmon can be many eV wide, and another zero could have counted. Its energy hasn't been tested against measurement."], "structure": {"origin_choice": 2, "cell": {"a": 4.413, "c": 10.509}, "sites": [["Sr", "2c", 0.25, 0.25, 0.2365], ["Pt", "2a", 0.75, 0.25, 0], ["Pt", "2c", 0.25, 0.25, 0.6659], ["In", "2b", 0.75, 0.25, 0.5], ["Si", "2c", 0.25, 0.25, 0.8907]], "relaxed_in": "r²SCAN", "starting_structure": "a calculated one from the Open Quantum Materials Database"}, "values": {"unscreened_plasma_energy_of_free_electrons_eV": 4.89, "least_unscreened_plasma_energy_over_polarisations_eV": 4.35, "polarisation_of_plasmon_and_onset": "across c", "lowest_plasmon_eV": 13.7, "interband_onset_eV": null, "reflectance_percent": {"450 nm": 55, "550 nm": 56, "633 nm": 62, "650 nm": 63}, "permittivity_at_633_nm": {"ε1": -8.9, "ε2": 12}, "dip_in_reflectance": {"wavelength_nm": 550, "reflectance_percent": 56}, "interband_ε2": {"0.5 eV": 81, "0.75 eV": 45, "1 eV": 35, "1.25 eV": 19, "1.5 eV": 16, "2 eV": 11, "3 eV": 6.2, "5 eV": 5.7}, "plasmonic_quality_−ε1/ε2_at_633_nm": 0.75, "colour_CIELAB": {"L*": 81, "a*": 0, "b*": 4, "C*": 4}, "sunlight_absorbed_by_an_opaque_piece_percent": 34, "daylight_through_a_10_nm_film_percent": 37, "width_of_hyperbolic_range_eV": 0.0, "absorption_of_a_small_sphere_in_water_um2_per_um3": {"400 to 700 nm": 29, "700 to 1350 nm": 5.8}, "mean_interband_ε2_from_800_to_2500_nm": 35}, "ground_state": {"method": "r²SCAN", "program": "dft", "energy_above_hull_meV_per_atom": 0, "magnetic_order": "none"}, "notes_on_the_results": {"notes": ["The free electrons' plasma energy is 4.89 eV (5.1 across c and 4.3 along c). The plasmon is given for light polarised across c, where the crystal conducts best. That polarisation's ε₁ first rises through zero at 2.23 eV, but with an ε₂ of 12 that is too damped to count as a plasmon. The lowest zero that is sharp, or has little loss, is the plasmon at 13.70 eV.", "For light polarised across c, the ε₂ of the transitions between bands is already over 1 at 0.3 eV, the lowest energy that is looked at, so no onset is given. A clear window, in which it stays under 1 just above the plasmon, is looked for only where the plasmon lies under 5 eV.", "At 633 nm, by axis, ε is −4.4 + 12i across c and −18 + 12i along c. Depending on the polarisation, it reflects 54% across c and 78% along c, a contrast of 24 points.", "Between 0.5 and 5 eV, a small sphere of it in water absorbs with its most prominent peak at 2.83 eV, where its cross-section for each volume is 57 μm² per μm³ and ε is −3.1 + 2.9i for the polarisation that absorbs most. The sphere's plasmon needs ε₁ near −3.5 and a small ε₂.", "From 5.38 eV to 6.83 eV, ε₁ is negative for one polarisation and positive for another, and that is the widest of several such stretches. But to count as hyperbolic it has to be larger in size than ε₂ in both, and no such range is 0.05 eV wide. Within that stretch it comes nearest at 5.88 eV, where ε is 0.80 + 4.8i across c and −0.76 + 5.1i along c."]}, "run_times": {"this_property": ["r²SCAN single point with independent-particle optics (10 atoms, 294 k-points, 89 empty bands, k·p interpolation between the k-points): 22 min on 4 vCPUs (AMD EPYC)."]}}